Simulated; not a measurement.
{"formula": "Rb2NaAl6F21", "space_group": "C2", "property": "Bader charges", "method": {"name": "r²SCAN, with Bader's analysis of the density", "program": "our DFT code", "known_error": "In our tests on over 100 crystals, our DFT code's and VASP's mean charges of an element differed by 0.01 e in the median, and by about 0.3 e at most, in perchlorates, where our DFT code's match a calculation with all the electrons."}, "notes": ["A Bader charge is not an oxidation state: in a salt it's usually smaller, and in an alloy it also counts how the atoms share the space.", "Our own script averages the atoms' charges, and gives any maximum of the density on a bond between two like atoms of a non-metal or metalloid to those atoms.", "The remaining notes are on the crystal's structure and ground state.", "The gap of a halide in r²SCAN is typically 25 to 35% too narrow, by our tests."], "values": {"mean_charges_e": {"Rb": 0.94, "Na": 0.91, "Al": 2.65, "F": -0.89}, "mean_basin_volumes_Å3": {"Rb": 27.1, "Na": 8.1, "Al": 3.0, "F": 14.1}}, "structure": {"cell": {"a": 12.044, "b": 6.975, "c": 10.149, "beta": 113.2}, "sites": [["Rb", "4c", 0.1368, 0, 0.9067], ["Na", "2a", 0, 0.4787, 0], ["Al", "4c", 0.0635, 0.4651, 0.6909], ["Al", "4c", 0.1867, 0.2154, 0.31], ["Al", "4c", 0.1867, 0.716, 0.307], ["F", "2b", 0, 0.5127, 0.5], ["F", "4c", 0.0347, 0.6489, 0.2861], ["F", "4c", 0.0526, 0.2839, 0.3397], ["F", "4c", 0.1075, 0.2239, 0.1252], ["F", "4c", 0.1231, 0.4222, 0.8757], ["F", "4c", 0.1402, 0.717, 0.12], ["F", "4c", 0.1454, 0.9647, 0.3118], ["F", "4c", 0.1603, 0.2833, 0.6641], ["F", "4c", 0.1754, 0.6495, 0.712], ["F", "4c", 0.2308, 0.4656, 0.3133], ["F", "4c", 0.2305, 0.7045, 0.4989]], "relaxed_in": "r²SCAN", "starting_structure": "a measured one from the Crystallography Open Database"}, "ground_state": {"method": "r²SCAN", "program": "our DFT code", "energy_above_hull_meV_per_atom": 1, "magnetic_order": "none"}, "notes_on_the_results": {"notes": ["The basins leave out 4% of the cell, where the density is under 0.001 electrons per bohr³."]}, "run_times": {"this_property": ["Our DFT code, r²SCAN single point with Bader charges (30 atoms, 96 k-points): 17 s on 16 vCPUs (AMD EPYC)."]}}